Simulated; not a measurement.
{"formula": "Ga2TeSe2", "space_group": "I4_1md", "property": "infrared spectrum", "method": {"name": "r²SCAN+rVV10, from the harmonic vibrations at Γ and the Born charges, with the response to a field in r²SCAN", "program": "dft", "known_error": "In our tests of r²SCAN on 200 measured infrared and Raman lines of 41 crystals, half of the frequencies were within 1.6% and nine in ten within 7%, soft ones worst, but no intensity was compared with a measurement."}, "notes": ["By symmetry, the optical modes are 5B1 + 2B2, seen in Raman spectra alone; 4A1 + 7E, seen in both Raman and infrared spectra; and 2A2, seen in neither.", "Only a few kinds of bond are examined in naming a mode's motion, so it may also stretch others.", "The lines are at their harmonic, transverse frequencies. Stability away from Γ wasn't calculated. Intensities are areas, averaged over directions and for a mole of the formula as it's written. A relative one has the largest as 100, and is null where symmetry forbids the line. Brackets give the direction of the field that is absorbed. Only the main shares of the kinetic energy are given.", "The values leave out spin–orbit coupling.", "The remaining notes are on the crystal's structure and ground state.", "The gap in r²SCAN+rVV10 is typically 20 to 30% too narrow, by our tests.", "With spin–orbit coupling a gap in r²SCAN+rVV10 is usually too narrow, so it needn't be nearer the real one than the gap without."], "values": {"infrared_active_lines": 11, "strongest_line_cm-1": 201, "its_intensity_km_per_mol": 463, "total_intensity_km_per_mol": 808, "highest_polar_longitudinal_frequency_cm-1": 295, "lines": [{"frequency_cm-1": 47, "symmetry": "E (⊥ c)", "relative_intensity": 1, "raman_active": true, "kinetic_energy": "Te 85%"}, {"frequency_cm-1": 53, "symmetry": "B2", "relative_intensity": null, "raman_active": true, "kinetic_energy": "Se 53%, Ga 47%"}, {"frequency_cm-1": 62, "symmetry": "E (⊥ c)", "relative_intensity": 0, "raman_active": true, "kinetic_energy": "Ga 45%, Te 28%, Se 27%"}, {"frequency_cm-1": 70, "symmetry": "B1", "relative_intensity": null, "raman_active": true, "kinetic_energy": "Te 67%, Ga 22%"}, {"frequency_cm-1": 82, "symmetry": "E (⊥ c)", "relative_intensity": 0, "raman_active": true, "kinetic_energy": "Se 63%, Ga 33%"}, {"frequency_cm-1": 94, "symmetry": "A2", "relative_intensity": null, "raman_active": false, "kinetic_energy": "Ga 58%, Se 42%"}, {"frequency_cm-1": 111, "symmetry": "A1 (∥ c)", "relative_intensity": 2, "raman_active": true, "kinetic_energy": "Te 41%, Ga 34%, Se 25%"}, {"frequency_cm-1": 152, "symmetry": "B1", "relative_intensity": null, "raman_active": true, "kinetic_energy": "Se 67%, Ga 23%"}, {"frequency_cm-1": 164, "symmetry": "A1 (∥ c)", "relative_intensity": 1, "raman_active": true, "kinetic_energy": "Se 61%, Te 24%, Ga 15%"}, {"frequency_cm-1": 168, "symmetry": "E (⊥ c)", "relative_intensity": 2, "raman_active": true, "kinetic_energy": "Se 56%, Te 38%"}, {"frequency_cm-1": 187, "symmetry": "B2", "relative_intensity": null, "raman_active": true, "kinetic_energy": "Ga 53%, Se 47%", "motion": "stretches Ga–Se"}, {"frequency_cm-1": 192, "symmetry": "A2", "relative_intensity": null, "raman_active": false, "kinetic_energy": "Se 58%, Ga 42%", "motion": "stretches Ga–Se"}, {"frequency_cm-1": 192, "symmetry": "B1", "relative_intensity": null, "raman_active": true, "kinetic_energy": "Se 56%, Ga 27%, Te 17%"}, {"frequency_cm-1": 201, "symmetry": "E (⊥ c)", "relative_intensity": 100, "raman_active": true, "kinetic_energy": "Ga 59%, Se 34%", "motion": "stretches Ga–Se"}, {"frequency_cm-1": 226, "symmetry": "A1 (∥ c)", "relative_intensity": 34, "raman_active": true, "kinetic_energy": "Se 57%, Ga 43%", "motion": "stretches Ga–Se"}, {"frequency_cm-1": 235, "symmetry": "E (⊥ c)", "relative_intensity": 2, "raman_active": true, "kinetic_energy": "Ga 50%, Se 47%", "motion": "stretches Ga–Se"}, {"frequency_cm-1": 249, "symmetry": "B1", "relative_intensity": null, "raman_active": true, "kinetic_energy": "Ga 74%, Se 26%", "motion": "stretches Ga–Se"}, {"frequency_cm-1": 259, "symmetry": "E (⊥ c)", "relative_intensity": 21, "raman_active": true, "kinetic_energy": "Ga 67%, Se 27%", "motion": "stretches Ga–Se"}, {"frequency_cm-1": 271, "symmetry": "B1", "relative_intensity": null, "raman_active": true, "kinetic_energy": "Ga 54%, Se 40%", "motion": "stretches Ga–Se"}, {"frequency_cm-1": 288, "symmetry": "A1 (∥ c)", "relative_intensity": 11, "raman_active": true, "kinetic_energy": "Ga 74%, Se 21%", "motion": "stretches Ga–Se and Ga–Te"}]}, "structure": {"cell": {"a": 7.279, "c": 10.672}, "sites": [["Ga", "8b", 0, 0.2252, 0], ["Te", "4a", 0, 0, 0.5994], ["Se", "8b", 0, 0.2497, 0.2256]], "relaxed_in": "r²SCAN+rVV10", "starting_structure": "a calculated one from the Materials Project"}, "ground_state": {"method": "r²SCAN+rVV10", "program": "dft", "energy_above_hull_meV_per_atom": 0, "magnetic_order": "none"}, "notes_on_the_results": {"notes": ["The Born charges, as means over directions and each element's atoms, are 2.35 for Ga, −1.24 for Te and −1.73 for Se. A line's dipole needn't follow from the mean Born charges, since their principal values run from 1.55 to 3.50 for Ga, from −2.14 to −0.70 for Te and from −2.14 to −1.02 for Se."]}, "run_times": {"this_property": ["r²SCAN+rVV10 finite-difference Γ-point phonons with their ground state (10 atoms, 75 k-points): 64 s on 16 vCPUs (AMD EPYC).", "r²SCAN DFPT permittivity and Born charges with their ground state (10 atoms, 75 k-points, further k-points of its own for the field's response): 41 s on 4 vCPUs (AMD EPYC 9R45).", "Together these used 20 vCPU-minutes."]}}